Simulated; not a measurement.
{"fragment": "MoCl4", "formula": "MoCl4", "covered_by": "Si*, 21 in the cell, or 16.9 a nm²", "face": "tetragonal MoSi₂(112)", "about": "Part of a network of reactions for the thermal atomic layer deposition of MoSi2 on itself. The slab was cut from the crystal at rev-vdW-DF2's lattice (a = 3.215, c = 7.867 Å), and is 8.3 Å thick, with its lowest 57% of atoms held and Si outermost. In rev-vdW-DF2 it had the lowest surface energy of 19 endings of 9 low-index faces that aren't polar, each in its smallest cell, at chemical potentials midway between those of the film's equilibria with its two neighbouring solids. In rev-vdW-DF2's tests of this slab with Cl, CO and an adatom, a finer k-mesh than the energies' moved an energy of adsorption by up to 0.02 eV (1.8%), a wider cell (where the site was the same) by 0.03 eV (2.3%), and more held layers by 0.09 eV (7.4%), where the percentages are of those energies' mean size. Its outer atoms shift off their symmetric places, in patterns that lie within 0.02 eV a cell of one another. The film is taken to be this form of the crystal, though it may grow in another, or be amorphous.", "method": "Plane-wave PAW DFT in our DFT code. rev-vdW-DF2 made the structures and vibrations, from starts that learned potentials proposed, and r²SCAN+rVV10, optB88-vdW and RPBE are single points on those structures. optB88-vdW is close kin to rev-vdW-DF2, so their agreement shows little. RPBE has no dispersion, so it binds large fragments too weakly, to the slab and to each other. A star marks what is adsorbed. Energies are electronic, with no zero-point energy unless they say so. PET-MAD ran with D3 dispersion. The slab is Mo24Si60, with its lowest 48 atoms held, in a cell of 1.24 nm² by 27.5 Å, with a dipole correction. Its k-mesh is 2×2 shifted for structures and 3×3 for energies, which are extrapolated from a Gaussian smearing of 0.2 eV. Each energy had a search for lower electronic states. rev-vdW-DF2's also tested for a magnet, and the other methods have spin only where it found one. In a bond or a structure the slab's atoms are marked (s) and the layer's (l), and z is from the slab's highest atom under the layer alone. Atoms count as bonded within 1.22 times the sum of their covalent radii plus 0.1 Å, and hollows of different stacking aren't told apart. Wavenumbers are with the slab held still, so by the reduced mass the stretch of a bond to one of its atoms is too low, by up to about half where that atom is much the lighter. The layer is held still too, so the stretch of a heavy atom's bond to one of its light atoms can be several times too low. The layer serves as the surface. Its atoms stay near their places in the lowest arrangement found in which all touch the slab, and none of the slab's moves by over about 1.8 Å. Each energy is taken against that layer alone. Whatever the equation names is added to the whole layer. Whether such a layer would form, or last at a process's temperature, isn't tested here.", "the_layer_alone_in_rev-vdW-DF2": {"copies_by_their_bonds": {"Si to 1 Si": 10, "Si to 1 Mo and 2 Si": 5, "Si to 1 Mo and 3 Si": 2, "no bond to the slab": 2, "Si to 1 Mo and 1 Si": 1, "Si to 1 Mo and 4 Si": 1}, "contacts_of_bonding_length_between_copies": {"Si–Si": 33}, "it_rebuilds_the_face": "It moves atoms of the slab by up to about 1.6 Å."}, "known_errors": ["Against 9 binding energies of H, O and small molecules on Ru, Rh and Ir, derived from measurements, the mean absolute error was 0.33 eV (29% of the mean size) in rev-vdW-DF2, 0.49 (43%) in r²SCAN+rVV10, 0.33 (29%) in optB88-vdW and 0.29 (25%) in RPBE. In rev-vdW-DF2, all of them were too strong. RPBE's error is mostly that of NH₃ and two alkanes, which it binds too weakly or not at all. In rev-vdW-DF2, 7 differences between them of over 0.2 eV (0.61 on average) were 25% off, and 100% had the right sign. So rev-vdW-DF2 missed our pass mark (0.2 eV and 25%, with differences under 50% off and 85% right in sign). Trends between faces are barely tested. No measured case had a halogen, a precursor or a large ligand, or was on Mo or a compound.", "In all 26 whole reactions that were checked against tabulated enthalpies (of metal halides, carbonyls and RuO₄), all four methods put the way from the gaseous precursor to the film too far uphill, by a mean 1.6 to 1.9 eV a molecule (47% to 57% of the mean size). Their spread doesn't show this error, and how it's shared among the steps is unknown.", "That check is of clean faces. Among spectators only two values were checked, water's binding among O on Ru and CO's barrier to burning among O on Rh (with 0.44 of a layer, against the measured 0.5), and the mean absolute error was 0.18 eV (20% of the mean size) in rev-vdW-DF2, 0.33 (37%) in r²SCAN+rVV10, 0.18 (21%) in optB88-vdW and 0.27 (30%) in RPBE. These are too few for a pass.", "A lower arrangement may exist. A fragment that is no step's reactant has seldom had such a start.", "Of 161 random states and tops on covered faces, a search twice as long from another seed found one lower by over 0.1 eV for 29 (18%), by 1.12 eV at most, and only a higher one for 25. It found one for 1 of the 2 that had none.", "In 14 random cases with no spin in the narrower cells, VASP's r²SCAN+rVV10 gave the saddles' heights over their two ends within 0.008 eV of this program's on average (1.0% of their mean size), and 0.04 eV at worst."], "search": "The learned potential PET-MAD relaxed 112 starts, and then 96 changes to the lowest. The starts brought the free molecule down onto the layer, and as that could bond its centre to the surface, 72 more were docked. Another learned potential relaxed the lowest again, with more starts. DFT relaxed 6 of the proposed structures. The given state is from one that was taken from the path of a step.", "reaction": "MoCl4(g) → MoCl4*", "its_energy_eV": {"covered": {"rev-vdW-DF2": -2.89, "r²SCAN+rVV10": -2.79, "optB88-vdW": -2.91, "RPBE": -0.98, "range": "1.93 eV, 81% of their mean size (0.12 eV without RPBE)", "signs": "agree"}}, "in_rev-vdW-DF2": {"bonded": "Mo to 3 Si; Cl to 1 Si (×2)", "bonds_to_the_slab_Å": {"Mo1–Si(l)": [2.5, 2.5, 2.61], "Cl2–Si(l)": [2.27], "Cl3–Si(l)": [2.31]}, "own_bonds_Å": {"Mo1–Cl2": 2.61, "Mo1–Cl3": 2.55, "Mo1–Cl4": 2.38, "Mo1–Cl5": 2.33}, "bader_charge_e": -1.29, "bader_charges_e": {"Mo1": 1.03, "Cl2": -0.67, "Cl3": -0.59, "Cl4": -0.55, "Cl5": -0.51}, "work_function_eV": {"the_layer_alone": 4.59, "with_it": 5.07}, "structure_Å": "Mo1 0.00 0.00 3.29; Cl2 -0.50 -2.56 3.17; Cl3 0.54 2.34 4.14; Cl4 -2.26 0.54 3.82; Cl5 1.44 -0.78 4.94; Si(l) -0.19 2.11 1.96; Si(l) -0.99 -0.12 0.87; Si(l) 2.06 0.21 1.90; Si(l) -2.41 -2.96 2.03"}, "notes": ["So that value says nothing of the layer's effect, and isn't given."], "doubts": ["Some of these results are doubtful; see the notes after them."], "notes_on_the_results": {"doubts": ["MoCl4* moves distant atoms of the slab or the layer by up to 0.58 Å, so its energy may include a change of the face itself."]}, "run_times": ["a search for a fragment's layers with the learned potential PET-MAD (113 atoms): 2,237 s on 16 vCPUs (AMD EPYC).", "anneals by molecular dynamics, and relaxations with a learned potential, and not DFT (105 atoms): 147 s on one shared H100.", "relaxations with a learned potential, and not DFT, 2 runs (105 to 110 atoms): 1 to 30 s each on one shared H100.", "rev-vdW-DF2 relaxation of a slab in our DFT code, 11 runs (105 to 110 atoms): 83 to 607 s each on 16 vCPUs (AMD EPYC, Intel Xeon).", "rev-vdW-DF2 single point on a slab in our DFT code, with a search for lower electronic states, 6 runs (105 to 110 atoms): 18 to 865 s each on 16 vCPUs (AMD EPYC, Intel Xeon).", "a search for a fragment's poses with the learned potential PET-MAD (110 atoms): 1,377 s on 16 vCPUs (AMD EPYC).", "r²SCAN+rVV10 single point on a slab in our DFT code, with a search for lower electronic states, 3 runs (105 to 110 atoms): 100 to 304 s each on 16 vCPUs (AMD EPYC, Intel Xeon).", "optB88-vdW single point on a slab in our DFT code, with a search for lower electronic states, 3 runs (105 to 110 atoms): 37 to 46 s each on 16 vCPUs (AMD EPYC, Intel Xeon).", "RPBE single point on a slab in our DFT code, with a search for lower electronic states, 3 runs (105 to 110 atoms): 45 to 54 s each on 16 vCPUs (AMD EPYC, Intel Xeon).", "rev-vdW-DF2 force constants of an adsorbate by finite differences in our DFT code (110 atoms): 553 s on 16 vCPUs (Intel Xeon)."]}